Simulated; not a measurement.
{"material": "amorphous La₀.₆Hf₀.₄O₁.₇ on GaN", "family": "amorphous insulators on GaN and silicon carbide", "design": {"channel": "GaN", "host": "La", "guest": "Hf", "share": 0.4, "nitrogen": 0}, "what": "one periodic stack of amorphous La₀.₆Hf₀.₄O₁.₇ and GaN(0001), with two interfaces", "formula": "Ga120Hf15La22H18N120O72", "method": "Quenched from the melt with the learned potential PET-MAD, and partly relaxed in r²SCAN with the channel's inner planes held. The barriers use this stack's line-up, HSE06 edges for the channel, and dielectric-dependent PBE0 edges for the vibrating glass. The channel is two mirrored halves, whose backs are capped with hydrogen and face each other across a gap.", "check_against_measurements": {"summary": "Barriers for holes were compared with 18 photoemission values from three groups, mostly of simple oxides on GaN. A change of insulator within one group's values was 0.63 eV off, against 1.03 eV for predicting no change, but among the metal oxides alone it was hardly better than predicting no change. Barriers for electrons failed the same check (1.6 eV off, no better than no change), and oxynitrides, the interface's own dipole and the other properties are unchecked.", "properties": {"barrier for holes": {"bar": "missed, with an error in a change of 0.63 eV, where 0.5 was allowed and predicting no change gives 1.03", "least_change_taken_as_resolved": "0.65 eV"}}, "failed": {"barrier for electrons": "an error in a change of 1.63 eV, against a bar of 0.50 and 1.60 for predicting no change"}}, "known_limit": "Against 12 measured cases on GaN and SiC, ten of this method's conduction edges were within about 0.8 eV, as often high as low. MgO's was about 3 eV too low, and that of an oxide of Al and Ti 1.5 eV too high. So a change in the barrier for electrons between insulators was no better than predicting none.", "caveats": ["By our own rule, a cell is partly crystallised if its cations' strongest Bragg peak is over half a perfect crystal's. Glassy ones have 0.15 to 0.4 of it, and some lie between.", "The hybrid's gaps of these glasses can miss those of real films by about 2 eV either way. Silica's is 9.9 eV against a measured 8.9 (Afanas'ev and Stesmans, 2000), and MgO's barriers on GaN are 2.3 eV for holes and 0.1 for electrons, against a measured 1.2 and 2.8 (Supardan and colleagues, 2019)."], "against_photoemission": "This very pair wasn't compared. In the check's La₂O₃ on GaN, the barrier for holes is 0.97 eV below one group's measured value. This design may miss by another amount.", "quench_ps": 13.8, "partly_crystallised": false, "strongest_bragg_peak_of_the_cations": 0.268, "barriers_ev": {"electrons": 2.041, "holes": 0.473}, "r2scan_gap_at_one_k_point_ev": 2.362, "largest_force_left_ev_angstrom": 0.072, "structure_from_learned_potential": {"lattice_angstrom": [[9.567, 5.524, 0.0], [-9.567, 5.524, 0.0], [0.0, 0.0, 46.857]], "sites_fractional": [["Ga", 0.9978, 0.4984, 0.6009], ["Ga", 0.1712, 0.8331, 0.6006], ["Ga", 0.0103, 0.0017, 0.598], ["Ga", 0.1659, 0.3369, 0.5997], ["Ga", 0.3296, 0.6635, 0.5983], ["Ga", 0.3343, 0.1752, 0.5949], ["Ga", 0.4994, 0.5028, 0.5999], ["Ga", 0.6622, 0.8341, 0.5991], ["Ga", 0.5007, 0.0052, 0.5896], ["Ga", 0.6693, 0.3422, 0.5994], ["Ga", 0.8345, 0.6738, 0.5985], ["Ga", 0.8369, 0.1653, 0.6005], ["N", 0.1642, 0.6654, 0.5861], ["N", 0.3324, 0.0038, 0.5842], ["N", 0.1664, 0.1729, 0.5841], ["N", 0.3334, 0.5002, 0.5849], ["N", 0.4959, 0.8346, 0.5844], ["N", 0.5036, 0.3395, 0.5843], ["N", 0.663, 0.6688, 0.5854], ["N", 0.8363, 0.9979, 0.5863], ["N", 0.6711, 0.1723, 0.5864], ["N", 0.8356, 0.505, 0.5856], ["N", 0.0076, 0.8348, 0.5847], ["N", 0.9981, 0.3334, 0.5854], ["Ga", 0.1655, 0.666, 0.544], ["Ga", 0.3303, 0.9995, 0.542], ["Ga", 0.1654, 0.1679, 0.5427], ["Ga", 0.3333, 0.4991, 0.5434], ["Ga", 0.4995, 0.8309, 0.5422], ["Ga", 0.5015, 0.3355, 0.5429], ["Ga", 0.666, 0.6663, 0.5436], ["Ga", 0.834, 0.9997, 0.544], ["Ga", 0.6705, 0.1704, 0.5428], ["Ga", 0.8347, 0.5013, 0.5439], ["Ga", 0.0009, 0.8332, 0.5434], ["Ga", 0.0004, 0.334, 0.5439], ["N", 0.0, 0.5, 0.5297], ["N", 0.1667, 0.8333, 0.5297], ["N", 0.0, 0.0, 0.5297], ["N", 0.1667, 0.3333, 0.5297], ["N", 0.3333, 0.6667, 0.5297], ["N", 0.3333, 0.1667, 0.5297], ["N", 0.5, 0.5, 0.5297], ["N", 0.6667, 0.8333, 0.5297], ["N", 0.5, 0.0, 0.5297], ["N", 0.6667, 0.3333, 0.5297], ["N", 0.8333, 0.6667, 0.5297], ["N", 0.8333, 0.1667, 0.5297], ["Ga", 0.0, 0.5, 0.4879], ["Ga", 0.1667, 0.8333, 0.4879], ["Ga", 0.0, 0.0, 0.4879], ["Ga", 0.1667, 0.3333, 0.4879], ["Ga", 0.3333, 0.6667, 0.4879], ["Ga", 0.3333, 0.1667, 0.4879], ["Ga", 0.5, 0.5, 0.4879], ["Ga", 0.6667, 0.8333, 0.4879], ["Ga", 0.5, 0.0, 0.4879], ["Ga", 0.6667, 0.3333, 0.4879], ["Ga", 0.8333, 0.6667, 0.4879], ["Ga", 0.8333, 0.1667, 0.4879], ["N", 0.1667, 0.6667, 0.4743], ["N", 0.3333, 1.0, 0.4743], ["N", 0.1667, 0.1667, 0.4743], ["N", 0.3333, 0.5, 0.4743], ["N", 0.5, 0.8333, 0.4743], ["N", 0.5, 0.3333, 0.4743], ["N", 0.6667, 0.6667, 0.4743], ["N", 0.8333, 1.0, 0.4743], ["N", 0.6667, 0.1667, 0.4743], ["N", 0.8333, 0.5, 0.4743], ["N", 0.0, 0.8333, 0.4743], ["N", 1.0, 0.3333, 0.4743], ["Ga", 0.1667, 0.6667, 0.4325], ["Ga", 0.3333, 1.0, 0.4325], ["Ga", 0.1667, 0.1667, 0.4325], ["Ga", 0.3333, 0.5, 0.4325], ["Ga", 0.5, 0.8333, 0.4325], ["Ga", 0.5, 0.3333, 0.4325], ["Ga", 0.6667, 0.6667, 0.4325], ["Ga", 0.8333, 1.0, 0.4325], ["Ga", 0.6667, 0.1667, 0.4325], ["Ga", 0.8333, 0.5, 0.4325], ["Ga", 0.0, 0.8333, 0.4325], ["Ga", 1.0, 0.3333, 0.4325], ["N", 0.0, 0.5, 0.4189], ["N", 0.1667, 0.8333, 0.4189], ["N", 0.0, 0.0, 0.4189], ["N", 0.1667, 0.3333, 0.4189], ["N", 0.3333, 0.6667, 0.4189], ["N", 0.3333, 0.1667, 0.4189], ["N", 0.5, 0.5, 0.4189], ["N", 0.6667, 0.8333, 0.4189], ["N", 0.5, 0.0, 0.4189], ["N", 0.6667, 0.3333, 0.4189], ["N", 0.8333, 0.6667, 0.4189], ["N", 0.8333, 0.1667, 0.4189], ["Ga", 0.0, 0.5, 0.3771], ["Ga", 0.1667, 0.8333, 0.3771], ["Ga", 0.0, 0.0, 0.3771], ["Ga", 0.1667, 0.3333, 0.3771], ["Ga", 0.3333, 0.6667, 0.3771], ["Ga", 0.3333, 0.1667, 0.3771], ["Ga", 0.5, 0.5, 0.3771], ["Ga", 0.6667, 0.8333, 0.3771], ["Ga", 0.5, 0.0, 0.3771], ["Ga", 0.6667, 0.3333, 0.3771], ["Ga", 0.8333, 0.6667, 0.3771], ["Ga", 0.8333, 0.1667, 0.3771], ["N", 0.1667, 0.6667, 0.3634], ["N", 0.3333, 1.0, 0.3634], ["N", 0.1667, 0.1667, 0.3634], ["N", 0.3333, 0.5, 0.3634], ["N", 0.5, 0.8333, 0.3634], ["N", 0.5, 0.3333, 0.3634], ["N", 0.6667, 0.6667, 0.3634], ["N", 0.8333, 1.0, 0.3634], ["N", 0.6667, 0.1667, 0.3634], ["N", 0.8333, 0.5, 0.3634], ["N", 0.0, 0.8333, 0.3634], ["N", 1.0, 0.3333, 0.3634], ["H", 0.3333, 1.0, 0.3417], ["H", 0.1667, 0.1667, 0.3417], ["H", 0.3333, 0.5, 0.3417], ["H", 0.5, 0.8333, 0.3417], ["H", 0.6667, 0.6667, 0.3417], ["H", 0.6667, 0.1667, 0.3417], ["H", 0.8333, 0.5, 0.3417], ["H", 0.0, 0.8333, 0.3417], ["H", 1.0, 0.3333, 0.3417], ["Ga", 0.9968, 0.4956, 0.9994], ["Ga", 0.165, 0.8295, 0.0013], ["Ga", 0.9979, 0.9975, 0.9998], ["Ga", 0.1665, 0.3309, 0.9996], ["Ga", 0.3298, 0.6597, 0.0007], ["Ga", 0.3307, 0.167, 0.9988], ["Ga", 0.4983, 0.498, 0.0008], ["Ga", 0.6681, 0.8281, 0.9978], ["Ga", 0.5021, 0.9981, 0.0084], ["Ga", 0.656, 0.3222, 0.9989], ["Ga", 0.8318, 0.6624, 0.001], ["Ga", 0.8348, 0.1662, 0.9982], ["N", 0.1646, 0.6632, 0.014], ["N", 0.3335, 0.9991, 0.0133], ["N", 0.1637, 0.1631, 0.0137], ["N", 0.3315, 0.4963, 0.0144], ["N", 0.4998, 0.8282, 0.0128], ["N", 0.4957, 0.3301, 0.0136], ["N", 0.6658, 0.6642, 0.0141], ["N", 0.8307, 0.9971, 0.0126], ["N", 0.669, 0.1643, 0.0148], ["N", 0.8268, 0.4914, 0.0127], ["N", 0.9995, 0.8317, 0.0139], ["N", 0.0003, 0.3314, 0.0131], ["Ga", 0.166, 0.6656, 0.0556], ["Ga", 0.3316, 0.0005, 0.0562], ["Ga", 0.1661, 0.1664, 0.0552], ["Ga", 0.3329, 0.4987, 0.0557], ["Ga", 0.5005, 0.8304, 0.056], ["Ga", 0.4997, 0.3331, 0.0552], ["Ga", 0.6666, 0.6665, 0.0555], ["Ga", 0.833, 0.9999, 0.0546], ["Ga", 0.6697, 0.169, 0.0564], ["Ga", 0.8326, 0.4987, 0.0549], ["Ga", 0.9995, 0.8335, 0.0556], ["Ga", 0.0004, 0.3332, 0.0549], ["N", 0.0, 0.5, 0.0691], ["N", 0.1667, 0.8333, 0.0691], ["N", 0.0, 0.0, 0.0691], ["N", 0.1667, 0.3333, 0.0691], ["N", 0.3333, 0.6667, 0.0691], ["N", 0.3333, 0.1667, 0.0691], ["N", 0.5, 0.5, 0.0691], ["N", 0.6667, 0.8333, 0.0691], ["N", 0.5, 0.0, 0.0691], ["N", 0.6667, 0.3333, 0.0691], ["N", 0.8333, 0.6667, 0.0691], ["N", 0.8333, 0.1667, 0.0691], ["Ga", 0.0, 0.5, 0.1109], ["Ga", 0.1667, 0.8333, 0.1109], ["Ga", 0.0, 0.0, 0.1109], ["Ga", 0.1667, 0.3333, 0.1109], ["Ga", 0.3333, 0.6667, 0.1109], ["Ga", 0.3333, 0.1667, 0.1109], ["Ga", 0.5, 0.5, 0.1109], ["Ga", 0.6667, 0.8333, 0.1109], ["Ga", 0.5, 0.0, 0.1109], ["Ga", 0.6667, 0.3333, 0.1109], ["Ga", 0.8333, 0.6667, 0.1109], ["Ga", 0.8333, 0.1667, 0.1109], ["N", 0.1667, 0.6667, 0.1245], ["N", 0.3333, 1.0, 0.1245], ["N", 0.1667, 0.1667, 0.1245], ["N", 0.3333, 0.5, 0.1245], ["N", 0.5, 0.8333, 0.1245], ["N", 0.5, 0.3333, 0.1245], ["N", 0.6667, 0.6667, 0.1245], ["N", 0.8333, 1.0, 0.1245], ["N", 0.6667, 0.1667, 0.1245], ["N", 0.8333, 0.5, 0.1245], ["N", 0.0, 0.8333, 0.1245], ["N", 1.0, 0.3333, 0.1245], ["Ga", 0.1667, 0.6667, 0.1663], ["Ga", 0.3333, 1.0, 0.1663], ["Ga", 0.1667, 0.1667, 0.1663], ["Ga", 0.3333, 0.5, 0.1663], ["Ga", 0.5, 0.8333, 0.1663], ["Ga", 0.5, 0.3333, 0.1663], ["Ga", 0.6667, 0.6667, 0.1663], ["Ga", 0.8333, 1.0, 0.1663], ["Ga", 0.6667, 0.1667, 0.1663], ["Ga", 0.8333, 0.5, 0.1663], ["Ga", 0.0, 0.8333, 0.1663], ["Ga", 1.0, 0.3333, 0.1663], ["N", 0.0, 0.5, 0.1799], ["N", 0.1667, 0.8333, 0.1799], ["N", 0.0, 0.0, 0.1799], ["N", 0.1667, 0.3333, 0.1799], ["N", 0.3333, 0.6667, 0.1799], ["N", 0.3333, 0.1667, 0.1799], ["N", 0.5, 0.5, 0.1799], ["N", 0.6667, 0.8333, 0.1799], ["N", 0.5, 0.0, 0.1799], ["N", 0.6667, 0.3333, 0.1799], ["N", 0.8333, 0.6667, 0.1799], ["N", 0.8333, 0.1667, 0.1799], ["Ga", 0.0, 0.5, 0.2217], ["Ga", 0.1667, 0.8333, 0.2217], ["Ga", 0.0, 0.0, 0.2217], ["Ga", 0.1667, 0.3333, 0.2217], ["Ga", 0.3333, 0.6667, 0.2217], ["Ga", 0.3333, 0.1667, 0.2217], ["Ga", 0.5, 0.5, 0.2217], ["Ga", 0.6667, 0.8333, 0.2217], ["Ga", 0.5, 0.0, 0.2217], ["Ga", 0.6667, 0.3333, 0.2217], ["Ga", 0.8333, 0.6667, 0.2217], ["Ga", 0.8333, 0.1667, 0.2217], ["N", 0.1667, 0.6667, 0.2354], ["N", 0.3333, 1.0, 0.2354], ["N", 0.1667, 0.1667, 0.2354], ["N", 0.3333, 0.5, 0.2354], ["N", 0.5, 0.8333, 0.2354], ["N", 0.5, 0.3333, 0.2354], ["N", 0.6667, 0.6667, 0.2354], ["N", 0.8333, 1.0, 0.2354], ["N", 0.6667, 0.1667, 0.2354], ["N", 0.8333, 0.5, 0.2354], ["N", 0.0, 0.8333, 0.2354], ["N", 1.0, 0.3333, 0.2354], ["H", 0.3333, 1.0, 0.2571], ["H", 0.1667, 0.1667, 0.2571], ["H", 0.3333, 0.5, 0.2571], ["H", 0.5, 0.8333, 0.2571], ["H", 0.6667, 0.6667, 0.2571], ["H", 0.6667, 0.1667, 0.2571], ["H", 0.8333, 0.5, 0.2571], ["H", 0.0, 0.8333, 0.2571], ["H", 1.0, 0.3333, 0.2571], ["O", 0.8294, 0.3137, 0.8081], ["O", 0.175, 0.0684, 0.6964], ["La", 0.4705, 0.8733, 0.663], ["O", 0.3942, 0.5399, 0.7652], ["La", 0.2662, 0.5962, 0.7945], ["O", 0.309, 0.147, 0.9602], ["O", 0.1631, 0.8215, 0.9615], ["O", 0.9445, 0.7506, 0.7782], ["O", 0.4206, 0.6817, 0.6921], ["O", 0.8713, 0.5581, 0.8382], ["O", 0.313, 0.6377, 0.9615], ["La", 0.553, 0.4912, 0.7349], ["O", 0.2747, 0.7148, 0.7521], ["O", 0.4519, 0.1444, 0.8857], ["La", 0.2921, 0.0407, 0.8436], ["La", 0.9492, 0.7609, 0.8653], ["O", 0.0783, 0.7658, 0.7192], ["La", 0.9643, 0.9455, 0.7994], ["O", 0.6589, 0.3655, 0.6382], ["Hf", 0.5933, 0.7984, 0.8304], ["O", 0.733, 0.3351, 0.877], ["O", 0.0209, 0.6821, 0.9122], ["Hf", 0.3296, 0.5127, 0.6645], ["O", 0.4815, 0.0431, 0.7474], ["O", 0.5049, 0.6055, 0.9082], ["O", 0.88, 0.37, 0.6926], ["Hf", 0.1778, 0.2467, 0.7117], ["O", 0.1605, 0.4258, 0.6927], ["O", 0.4352, 0.1101, 0.675], ["Hf", 0.1623, 0.1608, 0.9342], ["O", 0.8408, 0.7564, 0.6927], ["Hf", 0.8974, 0.7585, 0.734], ["La", 0.8159, 0.5166, 0.7879], ["Hf", 0.9661, 0.2824, 0.7805], ["O", 0.06, 0.2638, 0.7443], ["O", 0.8376, 0.6768, 0.9617], ["La", 0.2434, 0.9925, 0.7442], ["La", 0.8424, 0.0395, 0.7327], ["O", 0.0325, 0.4907, 0.7734], ["La", 0.4948, 0.7861, 0.7396], ["O", 0.3113, 0.2434, 0.7416], ["La", 0.0991, 0.2385, 0.8621], ["O", 0.0133, 0.1492, 0.9071], ["O", 0.3049, 0.3227, 0.9088], ["La", 0.6163, 0.0946, 0.7895], ["O", 0.0008, 0.9962, 0.9594], ["O", 0.09, 0.4625, 0.8542], ["O", 0.3651, 0.3721, 0.689], ["Hf", 0.6671, 0.643, 0.935], ["O", 0.3412, 0.6618, 0.6373], ["O", 0.6424, 0.095, 0.9128], ["O", 0.1746, 0.801, 0.8527], ["La", 0.5124, 0.3827, 0.8803], ["Hf", 0.6295, 0.1167, 0.8703], ["Hf", 0.3367, 0.4951, 0.9344], ["O", 0.331, 0.1866, 0.6343], ["O", 0.7844, 0.217, 0.751], ["Hf", 0.1645, 0.6579, 0.9375], ["O", 0.8061, 0.5469, 0.7373], ["O", 0.6157, 0.2643, 0.9618], ["O", 0.8452, 0.0677, 0.786], ["La", 0.4057, 0.0406, 0.9307], ["O", 0.2265, 0.8608, 0.6394], ["O", 0.1577, 0.9912, 0.9144], ["La", 0.0753, 0.5562, 0.7266], ["O", 0.4154, 0.6266, 0.8359], ["La", 0.6455, 0.2015, 0.7125], ["O", 0.6387, 0.8547, 0.6374], ["La", 0.2906, 0.6929, 0.8721], ["O", 0.5334, 0.1192, 0.8322], ["O", 0.636, 0.9793, 0.7015], ["O", 0.5332, 0.8458, 0.7939], ["La", 0.79, 0.3559, 0.9311], ["Hf", 0.982, 0.3153, 0.6644], ["O", 0.7659, 0.7867, 0.8308], ["O", 0.6726, 0.4833, 0.9165], ["O", 0.8326, 0.175, 0.9596], ["Hf", 0.4897, 0.3202, 0.6618], ["O", 0.8351, 0.7046, 0.6365], ["Hf", 0.0035, 0.8265, 0.9366], ["O", 0.8464, 0.1576, 0.6395], ["O", 0.9977, 0.505, 0.9601], ["O", 0.0031, 0.9717, 0.7449], ["O", 0.5613, 0.904, 0.8609], ["O", 0.9797, 0.4767, 0.6401], ["La", 0.3372, 0.309, 0.7919], ["O", 0.5733, 0.3995, 0.7772], ["O", 0.3289, 0.2772, 0.8448], ["O", 0.8381, 0.8002, 0.9115], ["La", 0.8442, 0.559, 0.6693], ["O", 0.1909, 0.3283, 0.9602], ["O", 0.8335, 0.1803, 0.8586], ["La", 0.8446, 0.9151, 0.6618], ["O", 0.1997, 0.5303, 0.9115], ["O", 0.1638, 0.3602, 0.6392], ["Hf", 0.8889, 0.3879, 0.8481], ["O", 0.0532, 0.0008, 0.6368], ["O", 0.0566, 0.001, 0.8468], ["Hf", 0.2227, 0.0206, 0.659], ["O", 0.4748, 0.4823, 0.6398], ["O", 0.6223, 0.3968, 0.6946], ["O", 0.233, 0.0598, 0.7928], ["O", 0.3215, 0.8176, 0.914], ["O", 0.1297, 0.3215, 0.8053], ["O", 0.6711, 0.8152, 0.9587], ["La", 0.791, 0.0072, 0.9273], ["O", 0.7021, 0.758, 0.7415], ["O", 0.4985, 0.5164, 0.9616], ["O", 0.9773, 0.1482, 0.6902]]}, "structure_after_r2scan": {"lattice_angstrom": [[9.567, 5.524, 0.0], [-9.567, 5.524, 0.0], [0.0, 0.0, 46.857]], "sites_fractional": [["Ga", 0.9983, 0.4988, 0.6011], ["Ga", 0.171, 0.8331, 0.6009], ["Ga", 0.0107, 0.0021, 0.5983], ["Ga", 0.1665, 0.338, 0.5999], ["Ga", 0.3305, 0.6644, 0.5986], ["Ga", 0.3344, 0.1751, 0.5953], ["Ga", 0.4997, 0.5028, 0.6001], ["Ga", 0.6634, 0.8349, 0.5993], ["Ga", 0.501, 0.0049, 0.59], ["Ga", 0.6693, 0.3424, 0.5995], ["Ga", 0.8347, 0.6741, 0.5988], ["Ga", 0.838, 0.166, 0.6005], ["N", 0.1651, 0.6661, 0.586], ["N", 0.3327, 0.004, 0.5843], ["N", 0.1669, 0.1735, 0.5842], ["N", 0.3341, 0.501, 0.5849], ["N", 0.4969, 0.8348, 0.5842], ["N", 0.5035, 0.3395, 0.5843], ["N", 0.6634, 0.669, 0.5854], ["N", 0.8373, 0.9987, 0.5861], ["N", 0.6714, 0.1724, 0.5863], ["N", 0.8358, 0.5052, 0.5856], ["N", 0.008, 0.8353, 0.5848], ["N", 0.9991, 0.3343, 0.5853], ["Ga", 0.1655, 0.6661, 0.5442], ["Ga", 0.3304, 0.9996, 0.5423], ["Ga", 0.1654, 0.1681, 0.543], ["Ga", 0.3334, 0.4992, 0.5437], ["Ga", 0.4995, 0.8309, 0.5424], ["Ga", 0.5014, 0.3356, 0.5432], ["Ga", 0.6659, 0.6663, 0.5439], ["Ga", 0.8343, 0.9998, 0.5442], ["Ga", 0.6706, 0.1706, 0.5431], ["Ga", 0.8348, 0.5015, 0.5441], ["Ga", 0.001, 0.8332, 0.5437], ["Ga", 0.0006, 0.3342, 0.5441], ["N", 0.0, 0.5, 0.5297], ["N", 0.1667, 0.8333, 0.5297], ["N", 0.0, 0.0, 0.5297], ["N", 0.1667, 0.3333, 0.5297], ["N", 0.3333, 0.6667, 0.5297], ["N", 0.3333, 0.1667, 0.5297], ["N", 0.5, 0.5, 0.5297], ["N", 0.6667, 0.8333, 0.5297], ["N", 0.5, 0.0, 0.5297], ["N", 0.6667, 0.3333, 0.5297], ["N", 0.8333, 0.6667, 0.5297], ["N", 0.8333, 0.1667, 0.5297], ["Ga", 0.0, 0.5, 0.4879], ["Ga", 0.1667, 0.8333, 0.4879], ["Ga", 0.0, 0.0, 0.4879], ["Ga", 0.1667, 0.3333, 0.4879], ["Ga", 0.3333, 0.6667, 0.4879], ["Ga", 0.3333, 0.1667, 0.4879], ["Ga", 0.5, 0.5, 0.4879], ["Ga", 0.6667, 0.8333, 0.4879], ["Ga", 0.5, 0.0, 0.4879], ["Ga", 0.6667, 0.3333, 0.4879], ["Ga", 0.8333, 0.6667, 0.4879], ["Ga", 0.8333, 0.1667, 0.4879], ["N", 0.1667, 0.6667, 0.4743], ["N", 0.3333, 1.0, 0.4743], ["N", 0.1667, 0.1667, 0.4743], ["N", 0.3333, 0.5, 0.4743], ["N", 0.5, 0.8333, 0.4743], ["N", 0.5, 0.3333, 0.4743], ["N", 0.6667, 0.6667, 0.4743], ["N", 0.8333, 1.0, 0.4743], ["N", 0.6667, 0.1667, 0.4743], ["N", 0.8333, 0.5, 0.4743], ["N", 0.0, 0.8333, 0.4743], ["N", 1.0, 0.3333, 0.4743], ["Ga", 0.1667, 0.6667, 0.4325], ["Ga", 0.3333, 1.0, 0.4325], ["Ga", 0.1667, 0.1667, 0.4325], ["Ga", 0.3333, 0.5, 0.4325], ["Ga", 0.5, 0.8333, 0.4325], ["Ga", 0.5, 0.3333, 0.4325], ["Ga", 0.6667, 0.6667, 0.4325], ["Ga", 0.8333, 1.0, 0.4325], ["Ga", 0.6667, 0.1667, 0.4325], ["Ga", 0.8333, 0.5, 0.4325], ["Ga", 0.0, 0.8333, 0.4325], ["Ga", 1.0, 0.3333, 0.4325], ["N", 0.0, 0.5, 0.4189], ["N", 0.1667, 0.8333, 0.4189], ["N", 0.0, 0.0, 0.4189], ["N", 0.1667, 0.3333, 0.4189], ["N", 0.3333, 0.6667, 0.4189], ["N", 0.3333, 0.1667, 0.4189], ["N", 0.5, 0.5, 0.4189], ["N", 0.6667, 0.8333, 0.4189], ["N", 0.5, 0.0, 0.4189], ["N", 0.6667, 0.3333, 0.4189], ["N", 0.8333, 0.6667, 0.4189], ["N", 0.8333, 0.1667, 0.4189], ["Ga", 0.0, 0.5, 0.3771], ["Ga", 0.1667, 0.8333, 0.3771], ["Ga", 0.0, 0.0, 0.3771], ["Ga", 0.1667, 0.3333, 0.3771], ["Ga", 0.3333, 0.6667, 0.3771], ["Ga", 0.3333, 0.1667, 0.3771], ["Ga", 0.5, 0.5, 0.3771], ["Ga", 0.6667, 0.8333, 0.3771], ["Ga", 0.5, 0.0, 0.3771], ["Ga", 0.6667, 0.3333, 0.3771], ["Ga", 0.8333, 0.6667, 0.3771], ["Ga", 0.8333, 0.1667, 0.3771], ["N", 0.1667, 0.6667, 0.3634], ["N", 0.3333, 1.0, 0.3634], ["N", 0.1667, 0.1667, 0.3634], ["N", 0.3333, 0.5, 0.3634], ["N", 0.5, 0.8333, 0.3634], ["N", 0.5, 0.3333, 0.3634], ["N", 0.6667, 0.6667, 0.3634], ["N", 0.8333, 1.0, 0.3634], ["N", 0.6667, 0.1667, 0.3634], ["N", 0.8333, 0.5, 0.3634], ["N", 0.0, 0.8333, 0.3634], ["N", 1.0, 0.3333, 0.3634], ["H", 0.3333, 1.0, 0.3417], ["H", 0.1667, 0.1667, 0.3417], ["H", 0.3333, 0.5, 0.3417], ["H", 0.5, 0.8333, 0.3417], ["H", 0.6667, 0.6667, 0.3417], ["H", 0.6667, 0.1667, 0.3417], ["H", 0.8333, 0.5, 0.3417], ["H", 0.0, 0.8333, 0.3417], ["H", 1.0, 0.3333, 0.3417], ["Ga", 0.9968, 0.4955, 0.9993], ["Ga", 0.1649, 0.8293, 0.0011], ["Ga", 0.9982, 0.9978, 0.9995], ["Ga", 0.1671, 0.3311, 0.9995], ["Ga", 0.3296, 0.6596, 0.0006], ["Ga", 0.3313, 0.1672, 0.9987], ["Ga", 0.4987, 0.4988, 0.0007], ["Ga", 0.6686, 0.8289, 0.9975], ["Ga", 0.5032, 0.9997, 0.0079], ["Ga", 0.6566, 0.3226, 0.9989], ["Ga", 0.832, 0.663, 0.0009], ["Ga", 0.8351, 0.1662, 0.9981], ["N", 0.1646, 0.6631, 0.0141], ["N", 0.3337, 0.999, 0.0134], ["N", 0.1642, 0.1633, 0.0137], ["N", 0.332, 0.4966, 0.0145], ["N", 0.4999, 0.829, 0.0127], ["N", 0.4962, 0.3308, 0.0137], ["N", 0.6661, 0.665, 0.0141], ["N", 0.8313, 0.9972, 0.0128], ["N", 0.67, 0.165, 0.015], ["N", 0.8272, 0.4922, 0.0129], ["N", 0.9999, 0.8321, 0.014], ["N", 0.001, 0.3317, 0.0132], ["Ga", 0.1659, 0.6655, 0.0554], ["Ga", 0.3317, 0.0004, 0.0559], ["Ga", 0.166, 0.1665, 0.055], ["Ga", 0.3328, 0.4986, 0.0555], ["Ga", 0.5005, 0.8306, 0.0556], ["Ga", 0.4996, 0.3333, 0.055], ["Ga", 0.6667, 0.6666, 0.0552], ["Ga", 0.8331, 0.9999, 0.0544], ["Ga", 0.6698, 0.169, 0.0562], ["Ga", 0.8326, 0.4989, 0.0547], ["Ga", 0.9995, 0.8336, 0.0554], ["Ga", 0.0006, 0.3332, 0.0547], ["N", 0.0, 0.5, 0.0691], ["N", 0.1667, 0.8333, 0.0691], ["N", 0.0, 0.0, 0.0691], ["N", 0.1667, 0.3333, 0.0691], ["N", 0.3333, 0.6667, 0.0691], ["N", 0.3333, 0.1667, 0.0691], ["N", 0.5, 0.5, 0.0691], ["N", 0.6667, 0.8333, 0.0691], ["N", 0.5, 0.0, 0.0691], ["N", 0.6667, 0.3333, 0.0691], ["N", 0.8333, 0.6667, 0.0691], ["N", 0.8333, 0.1667, 0.0691], ["Ga", 0.0, 0.5, 0.1109], ["Ga", 0.1667, 0.8333, 0.1109], ["Ga", 0.0, 0.0, 0.1109], ["Ga", 0.1667, 0.3333, 0.1109], ["Ga", 0.3333, 0.6667, 0.1109], ["Ga", 0.3333, 0.1667, 0.1109], ["Ga", 0.5, 0.5, 0.1109], ["Ga", 0.6667, 0.8333, 0.1109], ["Ga", 0.5, 0.0, 0.1109], ["Ga", 0.6667, 0.3333, 0.1109], ["Ga", 0.8333, 0.6667, 0.1109], ["Ga", 0.8333, 0.1667, 0.1109], ["N", 0.1667, 0.6667, 0.1245], ["N", 0.3333, 1.0, 0.1245], ["N", 0.1667, 0.1667, 0.1245], ["N", 0.3333, 0.5, 0.1245], ["N", 0.5, 0.8333, 0.1245], ["N", 0.5, 0.3333, 0.1245], ["N", 0.6667, 0.6667, 0.1245], ["N", 0.8333, 1.0, 0.1245], ["N", 0.6667, 0.1667, 0.1245], ["N", 0.8333, 0.5, 0.1245], ["N", 0.0, 0.8333, 0.1245], ["N", 1.0, 0.3333, 0.1245], ["Ga", 0.1667, 0.6667, 0.1663], ["Ga", 0.3333, 1.0, 0.1663], ["Ga", 0.1667, 0.1667, 0.1663], ["Ga", 0.3333, 0.5, 0.1663], ["Ga", 0.5, 0.8333, 0.1663], ["Ga", 0.5, 0.3333, 0.1663], ["Ga", 0.6667, 0.6667, 0.1663], ["Ga", 0.8333, 1.0, 0.1663], ["Ga", 0.6667, 0.1667, 0.1663], ["Ga", 0.8333, 0.5, 0.1663], ["Ga", 0.0, 0.8333, 0.1663], ["Ga", 1.0, 0.3333, 0.1663], ["N", 0.0, 0.5, 0.1799], ["N", 0.1667, 0.8333, 0.1799], ["N", 0.0, 0.0, 0.1799], ["N", 0.1667, 0.3333, 0.1799], ["N", 0.3333, 0.6667, 0.1799], ["N", 0.3333, 0.1667, 0.1799], ["N", 0.5, 0.5, 0.1799], ["N", 0.6667, 0.8333, 0.1799], ["N", 0.5, 0.0, 0.1799], ["N", 0.6667, 0.3333, 0.1799], ["N", 0.8333, 0.6667, 0.1799], ["N", 0.8333, 0.1667, 0.1799], ["Ga", 0.0, 0.5, 0.2217], ["Ga", 0.1667, 0.8333, 0.2217], ["Ga", 0.0, 0.0, 0.2217], ["Ga", 0.1667, 0.3333, 0.2217], ["Ga", 0.3333, 0.6667, 0.2217], ["Ga", 0.3333, 0.1667, 0.2217], ["Ga", 0.5, 0.5, 0.2217], ["Ga", 0.6667, 0.8333, 0.2217], ["Ga", 0.5, 0.0, 0.2217], ["Ga", 0.6667, 0.3333, 0.2217], ["Ga", 0.8333, 0.6667, 0.2217], ["Ga", 0.8333, 0.1667, 0.2217], ["N", 0.1667, 0.6667, 0.2354], ["N", 0.3333, 1.0, 0.2354], ["N", 0.1667, 0.1667, 0.2354], ["N", 0.3333, 0.5, 0.2354], ["N", 0.5, 0.8333, 0.2354], ["N", 0.5, 0.3333, 0.2354], ["N", 0.6667, 0.6667, 0.2354], ["N", 0.8333, 1.0, 0.2354], ["N", 0.6667, 0.1667, 0.2354], ["N", 0.8333, 0.5, 0.2354], ["N", 0.0, 0.8333, 0.2354], ["N", 1.0, 0.3333, 0.2354], ["H", 0.3333, 1.0, 0.2571], ["H", 0.1667, 0.1667, 0.2571], ["H", 0.3333, 0.5, 0.2571], ["H", 0.5, 0.8333, 0.2571], ["H", 0.6667, 0.6667, 0.2571], ["H", 0.6667, 0.1667, 0.2571], ["H", 0.8333, 0.5, 0.2571], ["H", 0.0, 0.8333, 0.2571], ["H", 1.0, 0.3333, 0.2571], ["O", 0.8328, 0.3155, 0.8084], ["O", 0.1756, 0.0718, 0.6961], ["La", 0.4738, 0.8757, 0.6636], ["O", 0.3992, 0.5432, 0.7651], ["La", 0.2695, 0.5995, 0.7942], ["O", 0.3089, 0.146, 0.9604], ["O", 0.1619, 0.8196, 0.9616], ["O", 0.9427, 0.7518, 0.7782], ["O", 0.4219, 0.683, 0.692], ["O", 0.8681, 0.5573, 0.8385], ["O", 0.3109, 0.6354, 0.9618], ["La", 0.5557, 0.4939, 0.735], ["O", 0.2769, 0.7158, 0.7518], ["O", 0.4515, 0.1425, 0.8854], ["La", 0.2928, 0.0416, 0.8432], ["La", 0.9474, 0.763, 0.8649], ["O", 0.0827, 0.7712, 0.7192], ["La", 0.9658, 0.9486, 0.7994], ["O", 0.6573, 0.3638, 0.6381], ["Hf", 0.594, 0.7988, 0.8306], ["O", 0.7318, 0.3354, 0.8776], ["O", 0.0192, 0.6796, 0.9124], ["Hf", 0.3319, 0.5153, 0.6646], ["O", 0.4846, 0.0441, 0.7474], ["O", 0.5046, 0.6046, 0.9083], ["O", 0.8807, 0.371, 0.6923], ["Hf", 0.1801, 0.25, 0.7116], ["O", 0.1619, 0.4282, 0.6923], ["O", 0.4338, 0.1089, 0.6751], ["Hf", 0.1623, 0.1598, 0.9342], ["O", 0.8446, 0.7574, 0.6925], ["Hf", 0.9007, 0.7608, 0.7342], ["La", 0.8179, 0.5171, 0.7878], ["Hf", 0.9693, 0.2863, 0.7805], ["O", 0.0636, 0.2689, 0.7442], ["O", 0.8374, 0.6781, 0.9619], ["La", 0.2477, 0.9968, 0.7442], ["La", 0.8463, 0.0431, 0.7329], ["O", 0.0345, 0.4939, 0.7736], ["La", 0.4981, 0.7888, 0.7398], ["O", 0.3147, 0.248, 0.7412], ["La", 0.1022, 0.2424, 0.8622], ["O", 0.014, 0.1491, 0.9073], ["O", 0.3052, 0.3217, 0.9091], ["La", 0.6195, 0.0967, 0.7896], ["O", 0.0009, 0.9954, 0.9596], ["O", 0.0886, 0.4638, 0.8548], ["O", 0.367, 0.3746, 0.6888], ["Hf", 0.6668, 0.6437, 0.9348], ["O", 0.3428, 0.6643, 0.6373], ["O", 0.6414, 0.0946, 0.9131], ["O", 0.176, 0.8021, 0.8525], ["La", 0.5133, 0.3823, 0.8804], ["Hf", 0.6288, 0.1168, 0.8703], ["Hf", 0.3363, 0.4938, 0.9342], ["O", 0.3304, 0.1862, 0.6343], ["O", 0.7883, 0.2227, 0.7511], ["Hf", 0.163, 0.6556, 0.9373], ["O", 0.813, 0.5493, 0.7365], ["O", 0.6157, 0.2624, 0.9621], ["O", 0.8487, 0.0715, 0.7858], ["La", 0.4043, 0.0392, 0.9302], ["O", 0.2248, 0.8602, 0.6394], ["O", 0.1579, 0.9902, 0.9146], ["La", 0.0755, 0.5586, 0.7267], ["O", 0.4162, 0.6279, 0.8361], ["La", 0.6479, 0.2038, 0.7129], ["O", 0.6419, 0.8586, 0.6372], ["La", 0.2888, 0.6918, 0.872], ["O", 0.5358, 0.1208, 0.8322], ["O", 0.6391, 0.9806, 0.7012], ["O", 0.5348, 0.8477, 0.7942], ["La", 0.7893, 0.3543, 0.9308], ["Hf", 0.9836, 0.3168, 0.6644], ["O", 0.7671, 0.7878, 0.8316], ["O", 0.6736, 0.484, 0.9171], ["O", 0.8319, 0.1724, 0.9597], ["Hf", 0.4891, 0.3194, 0.662], ["O", 0.8351, 0.7046, 0.6365], ["Hf", 0.0032, 0.8254, 0.9363], ["O", 0.8493, 0.1596, 0.6392], ["O", 0.996, 0.503, 0.9603], ["O", 0.005, 0.9736, 0.7447], ["O", 0.5631, 0.9051, 0.861], ["O", 0.9812, 0.479, 0.64], ["La", 0.3392, 0.3114, 0.792], ["O", 0.5764, 0.4013, 0.777], ["O", 0.3322, 0.2808, 0.8449], ["O", 0.8374, 0.8003, 0.9114], ["La", 0.8429, 0.5579, 0.6698], ["O", 0.1911, 0.3274, 0.9604], ["O", 0.834, 0.1824, 0.8593], ["La", 0.8456, 0.9156, 0.6625], ["O", 0.1989, 0.5284, 0.9116], ["O", 0.1653, 0.3626, 0.639], ["Hf", 0.8881, 0.3889, 0.8484], ["O", 0.0535, 0.0019, 0.6368], ["O", 0.058, 0.0039, 0.847], ["Hf", 0.2229, 0.0206, 0.6592], ["O", 0.4761, 0.4831, 0.6397], ["O", 0.6229, 0.397, 0.6943], ["O", 0.2345, 0.0613, 0.7926], ["O", 0.3215, 0.8152, 0.9146], ["O", 0.1317, 0.3244, 0.8054], ["O", 0.6712, 0.817, 0.9586], ["La", 0.7913, 0.0076, 0.9263], ["O", 0.7052, 0.7593, 0.7409], ["O", 0.4991, 0.517, 0.9617], ["O", 0.9781, 0.1502, 0.69]]}, "definitions": "The barrier for holes is the channel's valence edge less the insulator's, and that for electrons is the insulator's conduction edge less the channel's. By our own rule, the glass's valence edge passes over one filled level for every 20 anions, which in oxides usually puts it 0.2 to 0.7 eV under the highest, and with nitrogen can put it further. Its conduction edge passes over up to as many empty levels that are spread over fewer than ten atoms.", "run_times": ["r²SCAN and HSE06 on the channel's crystal (4 atoms): 11 s on 16 vCPUs (Intel Xeon).", "melt, quench and vibrations of the glass with PET-MAD, 6 runs (100 atoms): 1,805 to 3,463 s each on 4 vCPUs (AMD EPYC).", "r²SCAN relaxation of the glass in the DFT code, 6 runs (100 atoms): 272 to 474 s each on 16 vCPUs (AMD EPYC, Intel Xeon).", "levels of the glass in the DFT code, once with HSE06 and twice with dielectric-dependent PBE0, 6 runs (100 atoms): 453 to 999 s each on 16 vCPUs (AMD EPYC, Intel Xeon).", "melt and quench of the insulator on the channel with PET-MAD, 10 runs (277 atoms): 908 to 1,810 s each on 16 vCPUs (AMD EPYC, Intel Xeon).", "r²SCAN relaxation of the stack in the DFT code, 10 runs (367 atoms): 410 to 1,238 s each on 16 vCPUs (AMD EPYC, Intel Xeon)."]}